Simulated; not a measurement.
{"stack_from_the_bottom_up": "Rh(001) | about 7.5 C atoms per nm² | Rh(001)", "subject": "The electrical resistance and the adhesion of a join that holds foreign atoms, such as an etch, a precursor or the air leaves, as at the floor of a via in a chip's wiring.", "series": ["Conductors on both sides of about 7.5 C atoms per nm² (what changes is the conductor)", "About 7.5 foreign atoms per nm² between two crystals of Rh(001) (what changes is their element)"], "method": {"structure": "Plane-wave PAW r²SCAN in our DFT code, at 0 K, with a smooth cutoff centred on 450 eV and no spin–orbit coupling. The slab has 84 atoms and 58 Å², with vacuum beyond it and a dipole correction. Its crystals share one plane lattice, at which each bulk was relaxed along the normal. Each lead's outer planes keep that bulk's spacing, and the upper ones move as one block. The rest was relaxed with 16 k-points in the plane and 0.2 eV of Gaussian smearing, without spin.", "search": "The learned potentials PET-MAD-XS and PET-MAD proposed forms, in 855 relaxations and short anneals. Those varied each crystal's translation and twin, the foreign atoms' places, and the number of each lead's atoms at its face (by whole formula units), which come from or go to its bulk. 4 of 4 independent searches ended within 0.01 J/m² of PET-MAD's lowest. r²SCAN relaxed 13 forms, and the lowest that kept both leads' crystals whole is given. The faces, their orientation and the repeat were chosen, and the foreign atoms were kept at the join and from forming a gas's molecules, so their loss wasn't tried.", "resistance": "Landauer transmission at zero bias between two semi-infinite perfect crystals, from plane-wave PAW DFT in our DFT code, in r²SCAN, PBEsol and LAK (the meta-GGA of Lebeda, Aschebrock and Kümmel), all on one structure. The junction's potential comes from a slab of 180 atoms, with about 15 Å or more of each crystal, k-points that span 38 Å or more, a Gaussian smearing of 0.1 eV and no search for lower electronic states. Each crystal's potential comes from a bulk run of its own. The plane waves fade out smoothly around 450 eV in r²SCAN, 390 eV in PBEsol and 570 eV in LAK. The conductance per area, G, is averaged over the electrons' energies at 300 K, with the atoms at rest, and is summed over 74 inequivalent k-points in r²SCAN, on a fixed mesh of 12×12. With G₁ and G₂ the perfect crystals' ballistic conductances, the specific resistance is 1/G − (1/G₁ + 1/G₂)/2, a formula that takes the arriving electrons' directions to be randomised. 1 fΩ m² is 10⁻¹⁵ Ω m².", "adhesion": "The work of separation is the least that was found for a cut at the join, with the foreign atoms free to take any place on either face, so a fast crack may need more. The leads' atoms only relax after each such move, though that can rebuild a face. None comes from or goes to the bulk on parting, so the faces keep any vacancies of the join. The potentials relaxed 747 partings, and r²SCAN their best 6. Those came from two independent searches, whose works agreed within 0.01 J/m². They tried other places for the foreign atoms only in cuts that ran among them or within about a plane of the nearest, though then from any depth, and only relaxed the other cuts. Each half keeps the stack's plane lattice, and was shaken and relaxed by r²SCAN, with no other search for reconstructions. The energies are single points with 30 k-points and 0.15 eV of smearing, extrapolated to none, each with a search for lower electronic states, which tries other magnetic orders in r²SCAN only. PBEsol and RPBE use r²SCAN's structures, scaled evenly to their own mean volume of the two leads."}, "checks_and_errors": {"resistance": "This method missed its lab check. On sharp joins of 27 pairs of elemental metals, the main method differed from the resistances measured in cold, mostly sputtered multilayers by a factor of 1.8 on average, with 16 too high, and several off by over threefold. A magnet counted by a quarter of the sum of its two spins' resistances. Without the 4 pairs that mix most in those samples the mean factor was 1.6. Where two pairs' measurements differ by over 75%, it ordered them rightly 83% of the time. Through a layer of h-BN it was many orders of magnitude under the one measurement, whose transferred sheet may not have been in clean contact. We found no usable measurement for a conducting liner, a residue or a compound's join. As a second code, SIESTA with TBtrans repeated 88 of our smaller junctions in PBEsol, on the same structures and by the same formula. Of those, 53 had a liner or residue, and 81 were drawn at random. It gave no result on 2 more. It hadn't finished 2 more. Our DFT code's whole resistance differed from SIESTA's by a median 1.9%, and by at most 17%.", "adhesion": "Works of adhesion missed our lab check, on 12 similar pairs, nearly all with Cu. Clean cells at 0 K differed from the measurements, most of which were made hot, by 99% of their size on average (10 too high).", "our_tests_of_these_stacks": "In 12 stacks, longer leads with refined k-points moved the resistance by under 4%, but by 9% through graphene. In eight, denser k-points moved the work by under 1%. The structure is far less sure. Nearly tied forms have differed twofold in resistance. In ten such joins a repeat of 1.6 to 2 times the area, with nearly the same amount, changed the resistance by a median 11% and by up to 33%. It changed the work by a median 11% and by up to 43%, except that the weakest join's doubled. Those changes include any misses of the searches. In 12 drawn at random, a search of twice the effort from another seed ended over 0.01 J/m² lower twice and higher twice, by up to 0.09 J/m² (about 4% of a typical work). ", "limits": "A join with foreign atoms is in the lowest form that was found with the conductors' faces free to rearrange, and not as a process would leave it. Leads of one conductor are aligned or twinned, so their clean join has no ordinary grain boundary and little or no resistance, whereas two conductors' has its own. The repeat is too small for wide islands. Semilocal functionals can make an oxide or a halide conduct too well."}, "layers_in_r²SCAN": {"lower Rh": {"crystal": "fcc", "surface_cells": 8, "principal_strains_in_the_plane_percent": [0.0, 0.0], "strain_along_the_normal_percent": 0.0}, "C": {"atoms": {"C": 4}, "atoms_per_nm2": 6.9, "range_of_their_heights_A": 5.96}, "upper Rh": {"crystal": "fcc", "surface_cells": 8, "principal_strains_in_the_plane_percent": [0.0, 0.0], "strain_along_the_normal_percent": 0.0, "least_angle_between_its_closest_rows_and_those_of_the_crystal_below_deg": 0}, "the_conductor's_atoms_at_the_join_beyond_two_perfect_faces": 0}, "resistance": {"by_method": {"r²SCAN": {"specific_resistance_fOhm_m2": 0.188, "conductance_per_fOhm_m2": 1.639, "perfect_crystal's_ballistic_conductance_per_fOhm_m2": 2.37, "percent_of_channels_reflected": 30.8, "change_in_the_resistance_on_every_other_k_point_percent": -2.5}, "PBEsol": {"specific_resistance_fOhm_m2": 0.189, "conductance_per_fOhm_m2": 1.629, "perfect_crystal's_ballistic_conductance_per_fOhm_m2": 2.36, "percent_of_channels_reflected": 30.8, "change_in_the_resistance_on_every_other_k_point_percent": -3.2}, "LAK": {"specific_resistance_fOhm_m2": 0.187, "conductance_per_fOhm_m2": 1.659, "perfect_crystal's_ballistic_conductance_per_fOhm_m2": 2.41, "percent_of_channels_reflected": 31.1, "change_in_the_resistance_on_every_other_k_point_percent": 3.0}}, "range_across_methods_as_percent_of_their_mean": 1.0, "what_it_adds_to_a_via_of_10_by_10_nm_in_r²SCAN_ohm": 1.88}, "adhesion": {"the weakest cut": {"work_of_separation_J_m2": {"r²SCAN": 3.75, "PBEsol": 4.12, "RPBE": 2.99}, "C_atoms_on_each_half": {"lower": 3, "upper": 1}, "outer_layers_of_each_relaxed_half_ending_at_its_face": {"lower": "8 Rh / 8 Rh + 3 C (over 0.7 Å)", "upper": "8 Rh / 8 Rh / 8 Rh + 1 C"}, "work_functions_of_the_parted_faces_in_r²SCAN_eV": {"lower half": 5.55, "upper half": 5.21}}}, "other_low_forms": [{"r²SCAN_energy_over_the_given_form_J_m2": 0.007, "r²SCAN_specific_resistance_fOhm_m2": 0.261}, {"r²SCAN_energy_over_the_given_form_J_m2": 0.024, "r²SCAN_specific_resistance_fOhm_m2": 0.221}], "with_copper_for_comparison": {"Cu(111) | about 7.5 C atoms per nm² | Cu(111)": {"specific_resistance_fOhm_m2": {"r²SCAN": 0.567, "PBEsol": 0.557, "LAK": 0.581}, "work_of_separation_J_m2": {"r²SCAN": 2.4, "PBEsol": 2.69, "RPBE": 1.56}}}, "bonds_and_charges_in_r²SCAN": {"C": {"its_atoms": {"C": {"atoms": 4, "mean_bader_charge_e": -0.58}}, "their_neighbours": {"C-C": {"shortest_A": 2.92}, "C-Rh": {"shortest_A": 1.95, "within_2.62_A": {"for_each_atom": 6.0, "mean_A": 2.01}}}, "the_leads'_atoms_within_its_range_of_heights": {"Rh": {"atoms": 24, "mean_bader_charge_e": 0.07}}, "the_leads'_atoms_that_it_touches_beyond_that_range": {"Rh": {"atoms": 7, "mean_bader_charge_e": 0.1}}}, "the leads' deeper relaxed planes": {"lower Rh": {"Rh": {"atoms": 7, "mean_bader_charge_e": 0.0}}, "upper Rh": {"Rh": {"atoms": 10, "mean_bader_charge_e": -0.01}}}, "net_bader_charge_e_per_nm2": {"C": -4.0}}, "notes": ["From the bottom up, the repeat's layers of atoms around the C are 8 Rh / 8 Rh / 8 Rh + 1 C / 8 Rh + 1 C / 8 Rh + 1 C / 8 Rh + 1 C / 8 Rh / 8 Rh, with 1.9, 2.0, 2.0, 2.0, 2.0, 2.0 and 1.9 Å between their mean heights. The plane there that the fewest bonds between the leads' atoms cross has 92% as many as in the lower crystal, counting a bond as fading from 2.77 to 3.09 Å.", "r²SCAN found moments of up to 0.3 μB in the lower half, counting the slab's far faces. The other methods' single points lost them, so those moments may be an artefact of r²SCAN."], "structure": {"about": "The relaxed slab. Its first 16 atoms and its next 16 are perfect crystal, which the lower and the upper lead continue.", "cell_A": [[7.6012, 0.0, 0.0], [0.0, 7.6012, 0.0], [0.0, 0.0, 31.0]], "atoms_A": [["Rh", 0.0, 0.0, 8.4], ["Rh", 1.9, 1.9, 8.4], ["Rh", 3.801, 3.801, 8.4], ["Rh", 5.701, 5.701, 8.4], ["Rh", 1.9, 5.701, 8.4], ["Rh", 3.801, 0.0, 8.4], ["Rh", 5.701, 1.9, 8.4], ["Rh", 0.0, 3.801, 8.4], ["Rh", 5.701, 0.0, 6.5], ["Rh", 0.0, 1.9, 6.5], ["Rh", 1.9, 3.801, 6.5], ["Rh", 3.801, 5.701, 6.5], ["Rh", 0.0, 5.701, 6.5], ["Rh", 1.9, 0.0, 6.5], ["Rh", 3.801, 1.9, 6.5], ["Rh", 5.701, 3.801, 6.5], ["Rh", 7.591, 5.688, 22.061], ["Rh", 5.691, 3.788, 22.061], ["Rh", 3.791, 1.888, 22.061], ["Rh", 1.891, 7.588, 22.061], ["Rh", 5.691, 7.588, 22.061], ["Rh", 3.791, 5.688, 22.061], ["Rh", 1.891, 3.788, 22.061], ["Rh", 7.591, 1.888, 22.061], ["Rh", 5.691, 5.688, 23.961], ["Rh", 3.791, 3.788, 23.961], ["Rh", 1.891, 1.888, 23.961], ["Rh", 7.591, 7.588, 23.961], ["Rh", 3.791, 7.588, 23.961], ["Rh", 1.891, 5.688, 23.961], ["Rh", 7.591, 3.788, 23.961], ["Rh", 5.691, 1.888, 23.961], ["Rh", 5.718, -0.004, 14.23], ["Rh", 7.544, 1.906, 14.245], ["Rh", 1.875, 3.698, 14.236], ["Rh", 3.904, 5.682, 14.237], ["Rh", 7.498, 5.688, 14.252], ["Rh", 1.872, 0.047, 14.27], ["Rh", 3.841, 1.917, 14.177], ["Rh", 5.712, 3.799, 14.207], ["Rh", 3.905, 0.01, 12.251], ["Rh", 5.707, 1.918, 12.266], ["Rh", 7.554, 3.78, 12.241], ["Rh", 1.899, 5.626, 12.227], ["Rh", 5.704, 5.675, 12.241], ["Rh", 7.501, 0.014, 12.249], ["Rh", 1.895, 2.016, 12.244], ["Rh", 3.848, 3.787, 12.246], ["Rh", 1.901, 0.004, 10.221], ["Rh", 3.829, 1.925, 10.287], ["Rh", 5.701, 3.8, 10.299], ["Rh", 7.575, 5.675, 10.294], ["Rh", 3.829, 5.675, 10.295], ["Rh", 5.702, -0.001, 10.286], ["Rh", 7.574, 1.924, 10.285], ["Rh", 1.901, 3.8, 10.287], ["Rh", 5.699, 5.718, 16.208], ["Rh", 3.822, 3.876, 16.233], ["Rh", 1.804, 1.872, 16.219], ["Rh", 7.559, 7.588, 16.23], ["Rh", 3.819, 7.517, 16.246], ["Rh", 1.896, 5.712, 16.319], ["Rh", 7.56, 3.787, 16.152], ["Rh", 5.764, 1.869, 16.2], ["Rh", 3.801, 5.719, 18.214], ["Rh", 1.969, 3.807, 18.222], ["Rh", 7.586, 1.787, 18.213], ["Rh", 5.689, 7.569, 18.223], ["Rh", 1.887, 7.578, 18.222], ["Rh", 7.58, 5.785, 18.2], ["Rh", 5.615, 3.814, 18.22], ["Rh", 3.793, 1.87, 18.277], ["Rh", 1.912, 5.712, 20.176], ["Rh", 7.592, 3.788, 20.224], ["Rh", 5.675, 1.863, 20.171], ["Rh", 3.791, 7.584, 20.158], ["Rh", 7.591, 7.587, 20.181], ["Rh", 5.669, 5.712, 20.178], ["Rh", 3.792, 3.794, 20.177], ["Rh", 1.907, 1.864, 20.17], ["C", 7.593, 3.784, 18.178], ["C", 3.781, 1.896, 16.225], ["C", 1.903, 5.645, 14.328], ["C", 1.903, 0.052, 12.214]]}, "run_times": ["r²SCAN relaxation of a bulk crystal, in our DFT code (1 atoms): 6 s on 8 vCPUs (AMD EPYC).", "r²SCAN relaxation of the bulk crystals on their common plane lattice, in our DFT code (1 atoms): 7 s on 16 vCPUs (AMD EPYC).", "search for the stack's forms with the learned potentials PET-MAD-XS and PET-MAD, 4 runs (84 atoms): 533 to 1,397 s each on 16 vCPUs (AMD EPYC, Intel Xeon).", "r²SCAN relaxation of the stack, in our DFT code, 13 runs (83 to 84 atoms): 259 to 890 s each on 16 vCPUs (AMD EPYC, Intel Xeon).", "r²SCAN single point of a strained bulk crystal, in our DFT code (1 atoms): 23 s on 16 vCPUs (Intel Xeon).", "r²SCAN single point, in our DFT code, 4 runs (35 to 84 atoms): 1,180 to 5,544 s each on 16 vCPUs (AMD EPYC, Intel Xeon).", "a run in our DFT code, with no result as it ran out of memory: 3,792 s on 16 vCPUs (AMD EPYC).", "r²SCAN single point, in our DFT code (84 atoms): 132 s on one H100.", "search for the weakest cut with the learned potentials PET-MAD-XS and PET-MAD, 2 runs (84 atoms): 136 to 211 s each on 16 vCPUs (AMD EPYC).", "r²SCAN relaxation of one of the parted halves, in our DFT code, 12 runs (33 to 51 atoms): 43 to 658 s each on 16 vCPUs (AMD EPYC, Intel Xeon).", "PBEsol relaxation of a bulk crystal, in our DFT code (1 atoms): 6 s on 8 vCPUs (AMD EPYC).", "PBEsol single point, in our DFT code, 3 runs (35 to 84 atoms): 175 to 814 s each on 16 vCPUs (AMD EPYC, Intel Xeon).", "RPBE relaxation of a bulk crystal, in our DFT code (1 atoms): 6 s on 8 vCPUs (AMD EPYC).", "RPBE single point, in our DFT code, 3 runs (35 to 84 atoms): 113 to 1,309 s each on 16 vCPUs (AMD EPYC, Intel Xeon).", "r²SCAN transmission in our DFT code, 3 runs (180 atoms): 70 to 97 s each on one H100.", "PBEsol transmission in our DFT code (180 atoms): 69 s on one H100.", "LAK transmission in our DFT code (180 atoms): 94 s on one H100."]}